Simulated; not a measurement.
{"material": "amorphous SiO₂/largely crystalline HfO₂ with an oxide layer of 50% Ba and 50% Tl", "family": "dipole layers between amorphous silica and largely crystalline hafnia", "design": {"dopant": "Tl", "codopant": "Ba", "share": 50}, "added_cations_1e14_per_cm2": {"Ba": 3.63, "Tl": 3.63}, "method": "Learned potentials made this structure. NEP89 quenched the two films, and PET-MAD relaxed them, and then, with every mass set to 25 u, melted the middle of the stack at 5000 K, held it at 3200 K for 4.5 ps, cooled it to 1400 K in 9 ps and then to 100 K, and relaxed it. r²SCAN at 500 eV (PAW, Γ point, dipole correction) then relaxed it for up to 12 steps, towards 0.12 eV/Å. Atoms tagged 0 stayed where the potentials put them, and those tagged 2 moved as one body. The undoped stacks' and crystalline oxides' values were calculated beforehand in the DFT code, with the same PAW files. A threshold shift is the vacuum step of a blank, which is the same stack with a layer of HfO₂, less this stack's.", "check_against_measurements": "This method missed its check: for six elements, differences between mean shifts were 0.32 V off, where 0.25 was allowed and predicting no change gives 0.44. That supports a large change's direction, and not its size. The other quantities are unchecked. No measured shift was compared for Ba. No measured shift was compared for Tl.", "limits": "There is no silicon channel, gate metal or fixed charge, and the layer was put at the interface by hand. The potentials have no explicit long-range electrostatics. PET-MAD's energies favour large dipoles more than r²SCAN's do, so it probably exaggerates differences between layers. The slab's free faces can set its gap. The melt's height is fixed by an assumed volume for each oxide, which the added thickness mostly repeats.", "note": "This is one small glass. Its step scatters from glass to glass by 0.6 to 1.2 V, depending on the layer, so only the mean of many is a prediction. A state's shares are as the DFT code divides it among the atoms, and another division would give other shares.", "zero_of_the_shifts": "The blank only adds HfO₂ to HfO₂, which should shift nothing, yet its vacuum step lies 0.26 ± 0.05 V from that of the stack with no layer, for an unknown cause. So the zero of these shifts is unsure by about that much, and those from the blank were mostly more negative than the measured ones.", "threshold_shift_of_all_cells_V": {"mean": -1.198, "standard_error": 0.087, "cells": 123, "mean_from_the_stack_with_no_layer": -0.944}, "r2SCAN": {"vacuum_step_hafnia_less_silica_eV": 0.155, "slab_gap_eV": 3.271, "highest_filled_state_shares": {"Si": 0.0, "O": 0.94, "Hf": 0.04, "Tl": 0.01, "Ba": 0.0}, "lowest_empty_state_shares": {"Si": 0.02, "O": 0.35, "Hf": 0.03, "Tl": 0.53, "Ba": 0.07}, "threshold_shift_V": -1.771, "largest_force_left_eV_per_angstrom": 0.103, "dopants": {"Ba": {"effective_coordination_number": 5.53, "oxygen_bond_angstrom": 2.744, "share_of_its_oxygens_on_Si": 0.43, "share_of_its_oxygens_on_Hf": 0.65}, "Tl": {"effective_coordination_number": 3.24, "oxygen_bond_angstrom": 2.586, "share_of_its_oxygens_on_Si": 0.46, "share_of_its_oxygens_on_Hf": 0.62}}, "Si_O_Si_bridges": 44, "oxygens_on_one_Si": 8, "O_O_bonds": 0}, "structure_from_the_learned_potentials": {"cell_angstrom": [10.5, 10.5, 29.0], "elements": "Si O Si O O O O O O Si O O O O Si Si O Si O Si O O O O Si O Si Si O O Si O O Si Si Si O O O Si O Si O O O Si Si Si Si O O O O O O O O O O O Si Si O O Si O O Si O O O O Hf O O O O O O O O O O O Hf Hf Hf O Hf O O O O O Hf Hf O O Hf O Hf O O O Hf O O O O Hf Hf O O Hf O O O O Hf Hf O O Hf Hf O O Hf O O Hf O O O Hf Hf O O O Hf O Hf O Hf O O O Tl Ba O O Tl Tl O Tl Ba Ba O Ba", "tags": "11101010110010101110000110000110000010011010110111100110111000100001110011112122211211121222111221212222121122212221211121121112211112211221222211111111111111", "positions_angstrom": [[4.108, 0.383, 11.92], [10.162, 4.082, 10.588], [2.015, 0.988, 9.798], [9.895, 1.526, 6.008], [5.539, 4.118, 12.717], [2.95, 8.216, 5.286], [3.475, 0.592, 10.403], [3.954, 6.67, 8.711], [8.312, 5.707, 11.672], [8.662, 4.09, 11.3], [7.539, 0.433, 5.239], [5.524, 9.154, 5.211], [1.122, 8.086, 11.919], [8.316, 4.594, 7.651], [6.448, 9.39, 10.677], [4.426, 3.384, 8.534], [4.208, 1.951, 12.454], [7.194, 4.675, 8.803], [1.251, 3.64, 17.122], [0.412, 2.685, 6.551], [1.203, 8.597, 7.197], [1.874, 0.763, 8.175], [1.94, 2.366, 6.134], [7.109, 6.202, 9.402], [4.676, 5.575, 12.604], [10.326, 4.081, 5.986], [7.068, 9.426, 5.681], [8.041, 10.284, 8.281], [0.317, 2.795, 8.18], [5.34, 8.65, 9.795], [2.382, 4.741, 16.712], [9.375, 7.399, 7.231], [2.1, 6.208, 6.78], [9.219, 7.242, 5.614], [4.06, 9.236, 5.94], [2.875, 1.327, 6.985], [3.792, 3.9, 16.436], [3.12, 4.274, 8.205], [8.546, 5.795, 5.289], [7.121, 6.585, 10.984], [3.24, 10.057, 12.934], [1.636, 7.568, 6.007], [7.38, 8.178, 11.287], [5.764, 4.244, 8.18], [7.615, 3.743, 10.076], [4.46, 3.34, 11.694], [8.265, 1.59, 6.116], [4.056, 8.272, 8.938], [1.27, 8.771, 10.49], [4.668, 3.077, 10.122], [7.528, 10.233, 9.803], [0.289, 7.352, 5.081], [3.415, 0.221, 5.942], [3.993, 6.443, 13.713], [2.694, 8.594, 9.735], [9.588, 9.929, 7.945], [5.628, 6.378, 11.578], [5.677, 10.347, 11.728], [8.655, 3.226, 12.604], [7.849, 1.303, 7.695], [10.303, 8.498, 7.995], [2.657, 5.803, 8.255], [1.349, 5.325, 9.233], [7.112, 9.356, 7.313], [8.732, 4.411, 6.108], [4.313, 8.902, 7.492], [8.168, 8.371, 5.08], [0.782, 3.742, 9.453], [1.751, 2.578, 10.175], [0.103, 8.122, 9.534], [4.19, 2.051, 7.631], [7.878, 3.098, 5.615], [5.965, 1.681, 19.768], [4.383, 2.567, 18.585], [7.615, 6.309, 20.274], [6.912, 1.303, 17.963], [0.756, 4.292, 23.919], [9.144, 3.078, 16.313], [4.258, 4.292, 23.92], [0.757, 9.541, 23.92], [9.509, 1.882, 21.91], [6.615, 3.596, 19.44], [4.304, 0.558, 20.273], [7.758, 9.54, 23.919], [0.242, 1.828, 16.76], [3.532, 1.74, 16.778], [9.359, 9.63, 15.844], [4.259, 9.54, 23.92], [2.623, 6.864, 19.686], [6.008, 9.858, 22.1], [6.006, 1.884, 21.91], [9.509, 9.857, 22.099], [0.018, 8.39, 14.901], [3.974, 10.178, 17.515], [5.091, 4.486, 18.223], [2.507, 8.39, 23.49], [4.254, 7.1, 23.857], [7.384, 9.465, 15.825], [9.509, 3.141, 23.492], [1.937, 1.468, 15.561], [4.258, 5.725, 22.39], [7.76, 4.291, 23.92], [7.76, 7.099, 23.86], [4.259, 1.85, 23.867], [8.235, 3.54, 18.063], [2.508, 4.609, 22.101], [10.074, 10.444, 17.486], [0.803, 5.954, 20.25], [9.509, 4.605, 22.097], [6.008, 3.14, 23.493], [9.509, 8.389, 23.491], [9.69, 2.16, 18.709], [0.758, 7.099, 23.864], [4.26, 0.478, 22.394], [2.502, 7.136, 21.906], [4.374, 5.739, 20.208], [0.759, 1.85, 23.866], [1.986, 1.187, 18.119], [9.443, 6.761, 19.731], [6.056, 10.249, 17.122], [2.51, 1.888, 21.912], [6.391, 9.024, 18.658], [9.52, 0.112, 19.479], [2.508, 3.142, 23.494], [5.15, 1.12, 15.79], [1.781, 8.374, 18.729], [2.772, 10.068, 19.212], [6.009, 4.608, 22.102], [6.009, 7.133, 21.908], [5.836, 7.456, 19.718], [6.609, 4.142, 16.898], [0.845, 0.272, 20.266], [9.299, 8.612, 19.232], [7.759, 0.475, 22.392], [0.758, 5.727, 22.39], [9.776, 0.843, 15.042], [4.012, 8.359, 19.9], [7.758, 1.849, 23.862], [0.76, 0.478, 22.393], [1.831, 5.714, 15.556], [7.76, 5.724, 22.39], [9.511, 7.133, 21.908], [6.008, 8.39, 23.49], [2.509, 9.861, 22.103], [0.988, 10.416, 10.506], [5.617, 6.442, 18.002], [9.543, 9.342, 12.626], [2.645, 8.6, 14.917], [2.856, 5.476, 18.124], [9.204, 5.284, 18.294], [6.456, 6.498, 15.77], [1.142, 1.613, 13.313], [3.44, 4.66, 11.818], [9.814, 5.618, 15.87], [7.191, 2.488, 14.611], [1.467, 3.14, 19.808], [7.729, 0.622, 20.314], [1.248, 5.738, 12.874]]}, "structure_after_r2SCAN": {"cell_angstrom": [10.5, 10.5, 29.0], "elements": "Si O Si O O O O O O Si O O O O Si Si O Si O Si O O O O Si O Si Si O O Si O O Si Si Si O O O Si O Si O O O Si Si Si Si O O O O O O O O O O O Si Si O O Si O O Si O O O O Hf O O O O O O O O O O O Hf Hf Hf O Hf O O O O O Hf Hf O O Hf O Hf O O O Hf O O O O Hf Hf O O Hf O O O O Hf Hf O O Hf Hf O O Hf O O Hf O O O Hf Hf O O O Hf O Hf O Hf O O O Tl Ba O O Tl Tl O Tl Ba Ba O Ba", "tags": "11101010110010101110000110000110000010011010110111100110111000100001110011112122211211121222111221212222121122212221211121121112211112211221222211111111111111", "positions_angstrom": [[4.079, 0.371, 11.907], [10.146, 4.1, 10.56], [2.016, 0.993, 9.792], [9.895, 1.526, 6.008], [5.472, 4.119, 12.681], [2.95, 8.216, 5.286], [3.477, 0.594, 10.372], [3.954, 6.67, 8.711], [8.268, 5.69, 11.651], [8.642, 4.084, 11.27], [7.539, 0.433, 5.239], [5.524, 9.154, 5.211], [1.13, 8.107, 11.903], [8.316, 4.594, 7.651], [6.429, 9.395, 10.682], [4.426, 3.384, 8.534], [4.148, 1.944, 12.436], [7.189, 4.68, 8.796], [1.055, 3.634, 16.84], [0.412, 2.685, 6.551], [1.203, 8.597, 7.197], [1.874, 0.763, 8.175], [1.94, 2.366, 6.134], [7.11, 6.21, 9.373], [4.61, 5.576, 12.544], [10.326, 4.081, 5.986], [7.068, 9.426, 5.681], [8.041, 10.284, 8.281], [0.317, 2.795, 8.18], [5.319, 8.673, 9.793], [2.226, 4.694, 16.435], [9.375, 7.399, 7.231], [2.1, 6.208, 6.78], [9.219, 7.242, 5.614], [4.06, 9.236, 5.94], [2.875, 1.327, 6.985], [3.613, 3.844, 16.122], [3.12, 4.274, 8.205], [8.546, 5.795, 5.289], [7.077, 6.572, 10.962], [3.215, 9.996, 12.866], [1.636, 7.568, 6.007], [7.321, 8.158, 11.292], [5.764, 4.244, 8.18], [7.602, 3.733, 10.05], [4.389, 3.332, 11.679], [8.265, 1.59, 6.116], [4.048, 8.272, 8.938], [1.268, 8.786, 10.481], [4.652, 3.069, 10.113], [7.526, 10.21, 9.797], [0.289, 7.352, 5.081], [3.415, 0.221, 5.942], [3.96, 6.466, 13.648], [2.677, 8.591, 9.706], [9.588, 9.929, 7.945], [5.568, 6.337, 11.488], [5.672, 10.384, 11.711], [8.651, 3.198, 12.553], [7.849, 1.303, 7.695], [10.303, 8.498, 7.995], [2.657, 5.803, 8.255], [1.347, 5.33, 9.223], [7.112, 9.356, 7.313], [8.732, 4.411, 6.108], [4.313, 8.902, 7.492], [8.168, 8.371, 5.08], [0.778, 3.749, 9.447], [1.752, 2.587, 10.156], [0.1, 8.12, 9.528], [4.19, 2.051, 7.631], [7.878, 3.098, 5.615], [5.804, 1.623, 19.471], [4.236, 2.524, 18.267], [7.446, 6.278, 19.954], [6.762, 1.249, 17.644], [0.593, 4.246, 23.606], [8.984, 2.998, 16.051], [4.095, 4.247, 23.606], [0.594, 9.496, 23.607], [9.346, 1.837, 21.597], [6.452, 3.541, 19.161], [4.137, 0.513, 19.95], [7.594, 9.494, 23.606], [0.09, 1.769, 16.503], [3.387, 1.701, 16.487], [9.199, 9.526, 15.687], [4.096, 9.495, 23.606], [2.462, 6.813, 19.382], [5.845, 9.812, 21.787], [5.843, 1.839, 21.597], [9.346, 9.812, 21.786], [-0.16, 8.304, 14.72], [3.779, 10.098, 17.18], [4.933, 4.449, 17.94], [2.344, 8.345, 23.177], [4.091, 7.055, 23.544], [7.222, 9.385, 15.582], [9.346, 3.095, 23.179], [1.763, 1.496, 15.281], [4.095, 5.68, 22.076], [7.597, 4.246, 23.607], [7.597, 7.054, 23.547], [4.096, 1.805, 23.553], [8.062, 3.457, 17.803], [2.344, 4.564, 21.788], [9.978, 10.395, 17.262], [0.64, 5.911, 19.934], [9.346, 4.559, 21.784], [5.845, 3.095, 23.18], [9.346, 8.344, 23.178], [9.535, 2.103, 18.452], [0.595, 7.053, 23.55], [4.096, 0.433, 22.081], [2.339, 7.091, 21.593], [4.226, 5.694, 19.888], [0.596, 1.804, 23.552], [1.851, 1.156, 17.826], [9.276, 6.718, 19.427], [5.884, 10.189, 16.827], [2.347, 1.842, 21.598], [6.205, 9.015, 18.397], [9.36, 0.061, 19.217], [2.345, 3.097, 23.181], [4.99, 1.06, 15.5], [1.649, 8.298, 18.357], [2.607, 10.004, 18.914], [5.846, 4.563, 21.788], [5.846, 7.088, 21.595], [5.674, 7.418, 19.417], [6.456, 4.087, 16.623], [0.703, 0.186, 19.956], [9.126, 8.556, 18.89], [7.596, 0.43, 22.079], [0.594, 5.682, 22.077], [9.62, 0.714, 14.835], [3.84, 8.312, 19.612], [7.595, 1.804, 23.549], [0.596, 0.432, 22.08], [1.704, 5.708, 15.308], [7.597, 5.679, 22.077], [9.348, 7.088, 21.595], [5.845, 8.345, 23.176], [2.346, 9.816, 21.789], [0.978, 10.424, 10.47], [5.451, 6.416, 17.682], [9.507, 9.357, 12.54], [2.528, 8.542, 14.896], [2.72, 5.399, 17.846], [9.024, 5.208, 18.024], [6.367, 6.456, 15.487], [0.865, 1.65, 13.107], [3.379, 4.657, 11.765], [9.647, 5.484, 15.652], [7.024, 2.412, 14.434], [1.321, 3.102, 19.52], [7.555, 0.577, 20.008], [1.124, 5.751, 12.764]]}, "run_times": ["melt and quench of 2 cells with the learned potential PET-MAD, 64 runs (158 atoms): 1,939 to 5,186 s each on 4 vCPUs (AMD EPYC, Intel Xeon).", "r²SCAN relaxation, 123 runs (158 atoms): 122 to 1,612 s each on 16 vCPUs (AMD EPYC, Intel Xeon).", "HSE06 single point, 4 runs (158 atoms): 371 to 1,193 s each on 16 vCPUs (AMD EPYC, Intel Xeon)."]}